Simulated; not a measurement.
{"formula": "Sr2Au3ZnAl4", "space_group": "P-4m2", "property": "relaxed structure and formation energy", "method": {"name": "r²SCAN", "program": "our DFT code", "known_error": "On alloys and other crystals with few anions or none in our tests, it missed measured formation enthalpies by 0.05 eV per atom and volumes by 1.5% on average. Its competing phases and elements may have used one too. Put on one zero, their energies agreed within 0.13 meV per atom in nine of ten, but about one magnetic run in fifty ended in another state."}, "notes": ["A learned potential took the relaxation's first steps, and DFT finished it. No distortion of lower symmetry was looked for, except any that an order of spins or orbitals brings, so the crystal may be unstable against one.", "The values with spin–orbit coupling rest on a further run, with no atom moved. All the others leave it out. In our tests on six compounds, our DFT code and VASP differed by 0.01 eV per atom on average in the coupling's effect on the formation energy.", "The hull is built from a list of measured and predicted phases of these elements, in the same method. Most of those were relaxed by a learned potential and then loosely by DFT, which in a few left the potential's cell as it was.", "In our tests the cohesive energies of 22 transition metals missed by 0.4 eV per atom on average, and a compound carries its elements' errors in proportion.", "The states at the Fermi level are averaged over about 0.1 eV.", "A label such as Au1 counts that element's sites, in the structure's order.", "The formation energy is relative to fcc Sr (ferromagnetic in r²SCAN, unlike the real metal; the moments lower that metal by about 8 meV per Sr atom), fcc Au, hcp Zn and fcc Al.", "Our list of phases has no other structure of this formula, so none was compared."], "values": {"formation_energy_eV_per_atom": -0.608, "energy_above_hull_meV_per_atom": 0, "cohesive_energy_eV_per_atom": 3.58, "band_gap_eV": 0.0, "states_at_fermi_level_per_eV_per_atom": 0.41, "unenhanced_sommerfeld_coefficient_mJ_per_K2_per_mol_of_atoms": 0.96, "density_g_per_cm3": 7.41, "volume_Å3_per_atom": 21.04, "magnetic_order": "none", "formation_energy_with_spin_orbit_eV_per_atom": -0.633, "band_gap_with_spin_orbit_eV": 0.0, "states_at_fermi_level_with_spin_orbit_per_eV_per_atom": 0.4, "dimensions_of_bonding": 3, "is_polar": false, "nearest_neighbours_Å": {"Au–Al": 2.59, "Zn–Al": 2.61, "Sr–Al": 3.38}, "neighbours": {"Sr": "8 Al (4 at 3.38 and 4 at 3.50 Å), 6 Au (4 at 3.40 and 2 at 3.46 Å) and 2 Zn at 3.46 Å", "Au1": "4 Al at 2.61 Å, 4 Zn at 3.13 Å and 4 Sr at 3.46 Å [distorted cuboctahedron]", "Au2": "5 Al (1 at 2.59 and 4 at 2.61 Å) and 4 Sr at 3.40 Å", "Zn": "4 Al at 2.61 Å, 4 Au at 3.13 Å and 4 Sr at 3.46 Å [distorted cuboctahedron]", "Al1 and Al2": "4 Au at 2.61 Å, 4 Al at 3.13 Å and 4 Sr at 3.50 Å [distorted cuboctahedron]", "Al3": "3 Au (1 at 2.59 and 2 at 2.61 Å), 2 Zn at 2.61 Å and 4 Sr at 3.38 Å"}, "lowest_mixture_of_other_formulas": [{"formula": "SrAu2Al2", "space_group": "I4/mmm", "share_of_atoms": 0.75, "formation_energy_eV_per_atom": -0.701, "structure_is_from": "OQMD"}, {"formula": "SrZn2Al2", "space_group": "I4/mmm", "share_of_atoms": 0.25, "formation_energy_eV_per_atom": -0.329, "structure_is_by_analogy": true}], "energy_above_that_mixture_meV_per_atom": 0}, "structure": {"cell": {"a": 4.429, "c": 10.729}, "sites": [["Sr", "2g", 0, 0.5, 0.2474], ["Au", "1a", 0, 0, 0], ["Au", "2g", 0, 0.5, 0.6292], ["Zn", "1b", 0.5, 0.5, 0], ["Al", "1c", 0.5, 0.5, 0.5], ["Al", "1d", 0, 0, 0.5], ["Al", "2g", 0, 0.5, 0.8709]], "relaxed_in": "r²SCAN", "before_relaxation": {"source": "a calculated one from the Alexandria database", "space_group": "P-4m2", "cell": {"a": 4.458, "c": 10.812}, "sites": [["Sr", "2g", 0, 0.5, 0.2474], ["Au", "1a", 0, 0, 0], ["Au", "2g", 0, 0.5, 0.6296], ["Zn", "1b", 0.5, 0.5, 0], ["Al", "1c", 0.5, 0.5, 0.5], ["Al", "1d", 0, 0, 0.5], ["Al", "2g", 0, 0.5, 0.8705]]}}, "notes_on_the_results": {"notes": ["The relaxed crystal is itself among the listed phases, one from Alexandria.", "No lower state came from starting with parallel spins."]}, "run_times": {"relaxation_and_ground_state": ["The learned potential PET-MAD, first guess at the structure, which DFT may not use (10 atoms): 10 s on 4 vCPUs (AMD EPYC).", "Our DFT code, r²SCAN single point, 5 runs (10 atoms): from 13 s (144 k-points, light settings) to 27 s (432 k-points) on 4 vCPUs (AMD EPYC), summing to 96 s.", "Our DFT code, r²SCAN relaxation, 2 runs (10 atoms): 16 s (196 k-points, 5 steps) and 16 s (432 k-points, 4 steps) on 16 vCPUs (AMD EPYC).", "Our DFT code, r²SCAN single point with band energies (10 atoms, 256 k-points, bands at 121 k-points): 14 s on 16 vCPUs (AMD EPYC).", "Our DFT code, r²SCAN single point with density of states (10 atoms, 147 k-points, 1,176-point k-mesh for the density of states): 14 s on 16 vCPUs (AMD EPYC).", "Our DFT code, r²SCAN+SOC single point with density of states (10 atoms, 147 k-points, 1,176-point k-mesh for the density of states): 30 s on 16 vCPUs (AMD EPYC).", "Together these used 31 vCPU-minutes."]}}